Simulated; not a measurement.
{"formula": "RhPd2Pt9", "space_group": "P4/mmm", "property": "relaxed structure and formation energy", "method": {"name": "r²SCAN", "program": "dft", "known_error": "On alloys and other crystals with few anions or none in our tests, it missed measured formation enthalpies by 0.05 eV per atom and volumes by 1.5% on average. Its competing phases and elements may have used any of our builds. Put on one zero, their energies agreed within 0.13 meV per atom in nine of ten, but about one magnetic run in fifty ended in another state."}, "notes": ["A learned potential took the relaxation's first steps, and DFT finished it. No distortion of lower symmetry was looked for, except any that an order of spins or orbitals brings, so the crystal may be unstable against one.", "The values with spin–orbit coupling rest on a further run, with no atom moved and the spins started along c. All the others leave it out.", "The hull is built from a list of measured and predicted phases of these elements, in the same method. Most of those were relaxed by a learned potential and then loosely by DFT, which in a few left the potential's cell as it was.", "In our tests the cohesive energies of 22 transition metals missed by 0.4 eV per atom on average, and a compound carries its elements' errors in proportion.", "The states at the Fermi level are averaged over about 0.1 eV.", "A label such as Pt1 counts that element's sites, in the structure's order.", "The formation energy is relative to fcc Rh, fcc Pd (ferromagnetic in r²SCAN, unlike the real metal; the moments lower that metal by about 10 meV per Pd atom) and fcc Pt.", "Our list of phases has no other structure of this formula, so none was compared.", "The magnetic orders were compared without spin–orbit coupling, which is strong on Rh, and can change which is lowest.", "r²SCAN can give a metal moments that are too large, or that the real one lacks, and can choose the wrong order."], "caution": "Some of these results are doubtful; see the notes after them.", "structure": {"cell": {"a": 3.922, "c": 11.808}, "sites": [["Rh", "1a", 0, 0, 0], ["Pd", "2g", 0, 0, 0.3323], ["Pt", "1c", 0.5, 0.5, 0], ["Pt", "2e", 0, 0.5, 0.5], ["Pt", "2h", 0.5, 0.5, 0.3326], ["Pt", "4i", 0, 0.5, 0.1646]], "relaxed_in": "r²SCAN", "before_relaxation": {"source": "a calculated one from the Alexandria database", "space_group": "P4/mmm", "cell": {"a": 3.958, "c": 11.855}, "sites": [["Rh", "1a", 0, 0, 0], ["Pd", "2g", 0, 0, 0.3306], ["Pt", "1c", 0.5, 0.5, 0], ["Pt", "2e", 0, 0.5, 0.5], ["Pt", "2h", 0.5, 0.5, 0.3335], ["Pt", "4i", 0, 0.5, 0.1643]]}}, "values": {"formation_energy_eV_per_atom": -0.028, "energy_above_hull_meV_per_atom": 4, "cohesive_energy_eV_per_atom": 5.43, "band_gap_eV": 0.0, "states_at_fermi_level_per_eV_per_atom": 1.52, "unenhanced_sommerfeld_coefficient_mJ_per_K2_per_mol_of_atoms": 3.58, "density_g_per_cm3": 18.94, "volume_Å3_per_atom": 15.14, "magnetic_order": "antiferromagnetic", "kind_of_order_is_decided_in_this_method": false, "net_moment_μB_per_formula_unit": 0.0, "formation_energy_with_spin_orbit_eV_per_atom": -0.031, "band_gap_with_spin_orbit_eV": 0.0, "states_at_fermi_level_with_spin_orbit_per_eV_per_atom": 1.62, "dimensions_of_bonding": 3, "is_polar": false, "nearest_neighbours_Å": {"Pt–Pt": 2.76, "Rh–Pt": 2.76, "Pd–Pt": 2.77}, "neighbours": {"Rh": "12 Pt (8 at 2.76 and 4 at 2.77 Å) [cuboctahedron]", "Pd": "12 Pt (4 at 2.77 and 8 at 2.79 Å) [cuboctahedron]", "Pt1": "8 Pt at 2.76 Å and 4 Rh at 2.77 Å [cuboctahedron]", "Pt2": "8 Pt (4 at 2.77 and 4 at 2.78 Å) and 4 Pd at 2.79 Å [cuboctahedron]", "Pt3": "4 Pd at 2.77 Å and 8 Pt (4 at 2.78 and 4 at 2.79 Å) [cuboctahedron]", "Pt4": "2 Rh at 2.76 Å, 8 Pt (2 at 2.76, 4 at 2.77 and 2 at 2.79 Å) and 2 Pd at 2.79 Å [cuboctahedron]"}, "shortest_distances_of_other_pairs_Å": {"Rh–Rh": 3.92, "Pd–Pd": 3.92, "Rh–Pd": 3.92}, "lowest_mixture_of_other_formulas": [{"formula": "RhPdPt6", "space_group": "P4/mmm", "share_of_atoms": 0.667, "formation_energy_eV_per_atom": -0.033, "structure_is_from": "Alexandria"}, {"formula": "PdPt3", "space_group": "Cmmm", "share_of_atoms": 0.333, "formation_energy_eV_per_atom": -0.03, "structure_is_from": "Alexandria"}], "energy_above_that_mixture_meV_per_atom": 4}, "notes_on_the_results": {"notes": ["The relaxed crystal is itself among the listed phases, one from Alexandria.", "The magnetic order is undecided, since the lowest states are too close to rank with confidence.", "Spin–orbit coupling takes its largest spin moment from 1.15 to 0.76 μB."]}, "run_times": {"relaxation_and_ground_state": ["The learned potential PET-MAD, first guess at the structure, which DFT may not use (12 atoms): 20 s on 4 vCPUs (AMD EPYC).", "r²SCAN single point, 12 runs (12 atoms): from 9 s (243 k-points, light settings) to 30 s (243 k-points, spin-polarised, light settings) on 4 vCPUs (AMD EPYC), summing to 4.3 min.", "r²SCAN single point, 12 runs (spin-polarised): from 12 s (12 atoms, 243 k-points, light settings) to 90 s (24 atoms, 128 k-points, light settings) on 16 vCPUs (AMD EPYC), summing to 6.3 min.", "r²SCAN relaxation, 2 runs (12 atoms, 4 steps): 13 s (648 k-points) and 16 s (196 k-points, spin-polarised) on 16 vCPUs (AMD EPYC).", "r²SCAN single point, 5 runs (24 atoms, 100 k-points, spin-polarised, light settings): 96 s to 2.2 min each on 16 vCPUs (AMD EPYC), summing to 9.3 min.", "r²SCAN single point with band energies (24 atoms, 324 k-points, bands at 77 k-points, spin-polarised): 94 s on 16 vCPUs (AMD EPYC).", "r²SCAN single point with density of states (24 atoms, 98 k-points, 784-point k-mesh for the density of states, spin-polarised): 68 s on 16 vCPUs (AMD EPYC).", "r²SCAN+SOC single point with density of states (24 atoms, 98 k-points, 784-point k-mesh for the density of states): 5.2 min on 16 vCPUs (AMD EPYC).", "Together these used 6.7 vCPU-hours."]}}